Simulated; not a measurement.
{"formula": "FeSe", "space_group": "P4/nmm", "property": "pair of antisites", "of": {"defect": "Fe and Se on each other's sites", "ends_as": "another defect, in which an exchanged atom lies far from the site that it was given", "charge": 0}, "method": {"name": "r²SCAN+rVV10 supercell, relaxed in a fixed cell", "program": "dft", "known_error": "It wasn't checked against measurement; in our tests larger cells changed it by up to 0.52 eV, and may change it by more where the two atoms aren't neighbours or leave their sites."}, "notes": ["Two nearby atoms of unlike elements, from among Fe and Se, were exchanged in an antiferromagnetic supercell of 64 atoms that repeats every 11.3 Å, and all atoms were relaxed in the fixed cell.", "Only the neutral defect was calculated, though in a crystal with a gap a charged one may cost less.", "The remaining notes are on the crystal's structure and ground state.", "In square sheets of Fe in tetrahedra, r²SCAN gives moments that are too large, and often a gap. Real crystals with such sheets are mostly metals, with smaller moments or, as in FeSe and LiFeAs, no magnetic order.", "r²SCAN+rVV10 can choose the wrong magnetic order, or give one to a crystal that really has none."], "caution": "Some of these results are doubtful; see the notes after them.", "values": {"energy_to_exchange_two_nearby_atoms_eV": 5.45}, "structure": {"origin_choice": 2, "cell": {"a": 3.91, "c": 5.496}, "sites": [["Fe", "2a", 0.75, 0.25, 0], ["Se", "2c", 0.25, 0.25, 0.2609]], "relaxed_in": "r²SCAN+rVV10", "starting_structure": "a measured one from the Crystallography Open Database"}, "ground_state": {"method": "r²SCAN+rVV10", "program": "dft", "energy_above_hull_meV_per_atom": 0, "magnetic_order": "antiferromagnetic"}, "notes_on_the_results": {"notes": ["The cheapest pair that stays exchanged is Fe–Se (4.68 Å), whose exchange takes 5.45 eV.", "The exchanged Se ends 1.5 Å and the exchanged Fe ends 1.6 Å from the site that it was given, so the energy is that of what the swap turns into, and not of a plain pair of antisites. The distances that shorten by 0.4 Å or more, to under 3.6 Å, are 1 Fe–Se from 2.83 to 2.39 Å, 2 Fe–Se from 3.89 to 2.68 Å, 1 Fe–Se from 3.76 to 2.81 Å, 1 Fe–Fe from 3.91 to 3.01 Å, 1 Fe–Fe from 4.51 to 3.38 Å, 1 Fe–Fe from 3.91 to 3.38 Å and 5 more, which may include new bonds. In all, 2 Se and 2 Fe move by 0.7 to 1.6 Å.", "The exchanged atoms' moments: Fe +3.1 μB, against +3.0 on its own site. Each is counted in a sphere whose size follows the atom's shortest bond, so part of a change can come from that. The crystal's gap in r²SCAN+rVV10 is 0.62 eV, and the swap leaves no level deep in it, and no free electrons or holes. Its empty levels lie down to about 0.1 eV under the conduction band.", "A learned potential (PET-OMat) gave DFT its first guesses. It also pushed the atoms around this pair to look for other minima, and the lowest that it reached in that way led DFT to the form that counts. Also relaxed: Fe–Se (4.51 Å) from its first guess, 0.19 eV higher; Fe–Se (4.68 Å) from its first guess, 0.28 eV higher; Fe–Se (4.51 Å) from a pushed guess, 0.29 eV higher. Fe–Se (2.42 Å) doesn't count, since on relaxing one of the two atoms goes back to its own site. But the exchange of Fe–Se (2.42 Å) then leaves another defect, with an atom of Fe 2.6 Å from the nearest Fe site. That takes only about 1.4 eV, on the relaxation's k-points and with no further check, so the crystal may disorder more easily than its swap suggests.", "The remaining notes are on the crystal's structure and ground state.", "Its volume ends 7% larger than in the measured structure from which it began, which is beyond the usual error.", "Only estimates put some other structures of this formula higher, so one may still be lower. They rest partly on a stored DFT result in the DFT code's r²SCAN, shifted by a fit to the scale of the DFT code's r²SCAN+rVV10, and partly on structures that a learned potential relaxed, and DFT didn't.", "In its magnetic order, a distortion strains the crystal by up to 2.6%, which is averaged out in the structure that is given."]}, "run_times": {"this_property": ["The learned potential PET-OMat, relaxations of a supercell with an antisite pair, 2 runs (64 atoms): 26 s (1 defect position) and 67 s (2 defect positions) on 16 vCPUs (AMD EPYC).", "r²SCAN+rVV10 relaxation in a fixed cell, 6 runs (64 atoms, 2×2×2 k-mesh, spin-polarised): from 81 s (5 steps) to 27 min (33 steps) on 16 vCPUs, summing to 83 min.", "r²SCAN+rVV10 single point, 7 runs (spin-polarised): from 5 s (8 atoms, 256 k-points) to 3.9 min (64 atoms, 2×2×2 k-mesh) on 16 vCPUs, summing to 15 min.", "r²SCAN+rVV10 single point (8 atoms, 64 k-points, spin-polarised): 54 s on 4 vCPUs (Intel Xeon).", "Together these used 27 vCPU-hours.", "Its runs, timed or not, include those on the perfect crystal."]}}